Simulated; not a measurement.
{"formula": "UHSeBr", "space_group": "R3m", "property": "magnetic ordering temperature, exchange couplings and magnons", "method": {"name": "r²SCAN+rVV10 fit to collinear orders' energies, with a classical Monte Carlo", "program": "The DFT code and UppASD 6.0.2", "known_error": "Our tests had too few crystals with such spins to give its error."}, "notes": ["These values belong to the calculated collinear order, which may well not be the real one, and another order would have others.", "The couplings are from the energies of collinear orders, with the relaxed crystal held. 14 runs were made, in cells of up to 16 atoms. The k-meshes have 60 to 121 points.", "The Curie–Weiss temperature is much rougher than an ordering temperature, and can have the wrong sign where couplings compete.", "With the same couplings, quantum spins S would have mean-field and Curie–Weiss temperatures (S + 1)/S times as large as these classical ones.", "The remaining notes are on the crystal's structure and ground state.", "A partly filled 5f shell has several states in r²SCAN, and a calculation can end in one that is up to 0.1 eV per atom above the lowest, with another gap and another ranking of the magnetic orders.", "The ground state's moments on uranium are the spins alone, without the orbital moments that spin–orbit coupling brings. The real moments on uranium, and their order, may be quite different, or they may vanish.", "r²SCAN puts the filled 5f levels of uranium too high and the empty ones too low, so the real gap may be much wider than r²SCAN's.", "r²SCAN+rVV10 can choose the wrong magnetic order, or give one to a crystal that really has none."], "caution": "Some of these results are doubtful; see the notes after them.", "structure": {"cell": {"a": 3.854, "c": 20.596}, "sites": [["U", "3a", 0, 0, 0], ["H", "3a", 0, 0, 0.3384], ["Se", "3a", 0, 0, 0.5813], ["Br", "3a", 0, 0, 0.7628]], "relaxed_in": "r²SCAN+rVV10", "starting_structure": "a calculated one from the Alexandria database"}, "values": {"curie_temperature_K": null}, "ground_state": {"method": "r²SCAN+rVV10", "program": "dft", "energy_above_hull_meV_per_atom": 64, "magnetic_order": "ferromagnetic", "kind_of_order_is_decided_in_this_method": false}, "notes_on_the_results": {"notes": ["Those differ slightly, which adds to the error of any difference between the runs, and can by itself fail a check.", "Because of the f moments of U, none of the figures below is given as a value.", "They are fitted to E = −Σ J e·e over pairs of unit vectors, so a positive J favours parallel spins. There are 4 couplings, out to 7.7 Å, which take in those of longer bonds. The fit misses the energies by 0.10 meV per spin, where those energies span 70 meV per spin. The spins are U 2.0 μB, by the orders' net moments. Spin–orbit coupling is left out, and the functional describes the f moments of U badly, so what follows may be far from the truth.", "The chief couplings in meV, each with the first atom's number of such neighbours: U–U +3.5 (6 at 3.85 Å), +10.5 (6 at 6.68 Å), +0.11 (6 at 7.22 Å), +5.1 (6 at 7.71 Å).", "All of one atom's couplings add up to: U +115 meV.", "In the model this order is stable against every small turn, so no spiral, canting or other order lies lower.", "In a classical Monte Carlo (UppASD) it orders at 336 K, against 445 K in mean field. In one direction its order has next to no stiffness, since its layers or chains are hardly coupled or since couplings cancel, and a lone layer or chain of such spins never quite orders. So the Monte Carlo's figure is only an estimate: the temperature at which the order spreads across the finite sample that was simulated, or across one of its layers. Whether and where the real crystal orders would depend on its anisotropy and on quantum fluctuations, which are left out. The Curie–Weiss temperature is +445 K for these classical spins.", "Magnons, by UppASD's linear spin-wave theory without anisotropy: their band is 149 meV wide, and the stiffness D of ħω = Dq² is 286 meV Å², the geometric mean of three principal values that run from 15 to 1200. That is an exchange stiffness A of 2.6 pJ/m.", "The remaining notes are on the crystal's structure and ground state.", "The magnetic order is undecided, since the lowest states are too close to rank with confidence."]}, "run_times": {"this_property": ["r²SCAN+rVV10 single point, 2 runs (8 atoms, 120 k-points, spin-polarised): 4.8 to 6.0 min each on 4 vCPUs (Intel Xeon).", "r²SCAN+rVV10 single point, 2 runs (16 atoms, 60 k-points, spin-polarised): 81 s to 3.4 min each on 16 vCPUs (Intel Xeon).", "r²SCAN+rVV10 single point, 4 runs (8 atoms, spin-polarised): from 19 s (121 k-points) to 1.8 min (120 k-points) on 4 vCPUs (Intel Xeon), summing to 3.0 min.", "r²SCAN+rVV10 single point, 6 runs (16 atoms, 60 k-points, spin-polarised): 14 to 48 s each on 16 vCPUs (Intel Xeon), summing to 2.9 min.", "UppASD, classical Heisenberg Monte Carlo temperature scan with the model's ground state and spin waves (1 spin and 12 couplings per cell, supercells of some thousands of spins): 21 s on 16 vCPUs (Intel Xeon).", "Together these used 3.1 vCPU-hours."]}}